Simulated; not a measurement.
{"material": "amorphous SiO₂/largely crystalline HfO₂ with an oxide layer of 75% Dy and 25% Rb", "family": "dipole layers between amorphous silica and largely crystalline hafnia", "design": {"dopant": "Rb", "codopant": "Dy", "share": 75}, "added_cations_1e14_per_cm2": {"Dy": 5.44, "Rb": 1.81}, "method": "Learned potentials made this structure. NEP89 quenched the two films, and PET-MAD relaxed them, and then, with every mass set to 25 u, melted the middle of the stack at 5000 K, held it at 3200 K for 4.5 ps, cooled it to 1400 K in 9 ps and then to 100 K, and relaxed it. r²SCAN in our DFT code at 500 eV (PAW, Γ point, dipole correction) then relaxed it for up to 12 steps, towards 0.12 eV/Å. Atoms tagged 0 stayed where the potentials put them, and those tagged 2 moved as one body. The undoped stacks' and crystalline oxides' values were calculated beforehand in our DFT code, with the same PAW files. A threshold shift is the vacuum step of a blank, which is the same stack with a layer of HfO₂, less this stack's. The learned potential is poor for open 4f shells, so it melted Y in place of Dy, and only the DFT relaxation tells the two apart. There Dy is trivalent, with its 4f electrons held in the core, so their levels are left out of the gap.", "check_against_measurements": "This method missed its check: for six elements, differences between mean shifts were 0.32 V off, where 0.25 was allowed and predicting no change gives 0.44. That supports a large change's direction, and not its size. The other quantities are unchecked. Measured with Dy alone, in other stacks: about −0.25 V from a 1 nm cap, of which an unknown share reached the interface (Van Elshocht et al., Journal of Vacuum Science and Technology B 27, 209, 2009). No measured shift was compared for Rb.", "limits": "There is no silicon channel, gate metal or fixed charge, and the layer was put at the interface by hand. The potentials have no explicit long-range electrostatics. PET-MAD's energies favour large dipoles more than r²SCAN's do, so it probably exaggerates differences between layers. The slab's free faces can set its gap. The melt's height is fixed by an assumed volume for each oxide, which the added thickness mostly repeats.", "note": "This is one small glass. Its step scatters from glass to glass by 0.6 to 1.2 V, depending on the layer, so only the mean of many is a prediction. A state's shares are as our DFT code divides it among the atoms, and another division would give other shares.", "caution": "Some of these results are doubtful; see the notes after them.", "zero_of_the_shifts": "The blank only adds HfO₂ to HfO₂, which should shift nothing, yet its vacuum step lies 0.26 ± 0.05 V from that of the stack with no layer, for an unknown cause. So the zero of these shifts is unsure by about that much, and those from the blank were mostly more negative than the measured ones.", "threshold_shift_of_all_cells_V": {"mean": -0.789, "standard_error": 0.092, "cells": 127, "mean_from_the_stack_with_no_layer": -0.521}, "r2SCAN": {"vacuum_step_hafnia_less_silica_eV": -1.271, "slab_gap_eV": 4.244, "highest_filled_state_shares": {"Si": 0.04, "O": 0.95, "Hf": 0.0, "Dy": 0.01, "Rb": 0.0}, "lowest_empty_state_shares": {"Si": 0.0, "O": 0.43, "Hf": 0.55, "Dy": 0.01, "Rb": 0.0}, "threshold_shift_V": -0.273, "largest_force_left_eV_per_angstrom": 0.053, "dopants": {"Dy": {"effective_coordination_number": 5.0, "oxygen_bond_angstrom": 2.236, "share_of_its_oxygens_on_Si": 0.48, "share_of_its_oxygens_on_Hf": 0.52}, "Rb": {"effective_coordination_number": 5.51, "oxygen_bond_angstrom": 2.875, "share_of_its_oxygens_on_Si": 0.69, "share_of_its_oxygens_on_Hf": 0.31}}, "Si_O_Si_bridges": 41, "oxygens_on_one_Si": 13, "O_O_bonds": 0}, "structure_from_the_learned_potentials": {"cell_angstrom": [10.5, 10.5, 29.0], "elements": "Si O Si Si Si O O O O Si O O Si O O O O O Si O O Si O O Si Si O Si O Si O O O O Si O O Si O Si O O O Si Si O Si Si Si O Si O O O Si O O O O O O O O Si O O O O O Si O O Hf O Hf O O O O O O Hf O O O Hf Hf O Hf O O Hf Hf Hf O O Hf O Hf O O Hf Hf Hf O Hf O O O Hf O O Hf Hf Hf O O O O O O Hf O O Hf O O O O O O O O O O Hf O O Hf Hf O O O O Dy O O Dy Dy Dy Dy Rb O Rb O O Dy O O O O O", "tags": "000010011100010000011100110110011101101110000110110000111001101111001000221212122212212122222111211121122122221122122121122111222221111112111111111111111111111111", "positions_angstrom": [[8.664, 9.329, 6.261], [10.185, 8.838, 6.2], [7.684, 6.596, 6.114], [7.259, 2.282, 8.54], [1.827, 6.848, 16.338], [2.057, 10.131, 6.182], [5.978, 1.662, 7.746], [2.172, 5.73, 11.91], [4.954, 0.388, 14.85], [1.898, 1.828, 9.044], [9.453, 3.037, 5.267], [3.985, 9.291, 7.657], [4.941, 5.082, 6.287], [9.799, 9.694, 10.272], [10.035, 4.465, 7.516], [1.264, 8.725, 8.246], [8.048, 9.364, 7.781], [1.68, 3.224, 8.313], [7.469, 8.053, 8.58], [8.691, 0.034, 17.839], [3.743, 7.17, 9.426], [3.196, 0.055, 10.954], [6.226, 5.941, 5.771], [8.746, 0.332, 5.65], [6.422, 4.267, 10.831], [4.404, 5.642, 9.359], [8.416, 2.32, 7.424], [9.652, 0.908, 10.098], [3.407, 4.515, 9.843], [5.539, 1.998, 6.2], [4.389, 0.881, 5.93], [10.126, 5.649, 12.261], [0.561, 7.384, 10.448], [8.165, 1.305, 9.614], [3.386, 0.126, 6.971], [2.693, 1.634, 10.495], [0.48, 4.862, 9.962], [2.026, 5.938, 6.134], [2.654, 8.307, 16.428], [8.478, 8.959, 11.433], [6.814, 3.527, 9.412], [6.88, 1.986, 5.277], [7.811, 8.13, 5.512], [4.512, 8.522, 8.958], [0.859, 4.606, 8.43], [10.072, 1.513, 11.51], [0.108, 2.136, 12.928], [1.22, 8.806, 6.624], [0.782, 5.922, 11.168], [5.723, 5.672, 10.357], [9.922, 4.499, 5.887], [8.8, 5.603, 5.492], [1.813, 5.718, 7.735], [5.887, 7.891, 8.44], [8.909, 4.728, 12.786], [0.214, 1.034, 14.106], [5.395, 3.479, 11.775], [4.932, 5.23, 7.89], [3.539, 5.602, 5.669], [0.405, 1.147, 9.078], [3.435, 0.182, 12.506], [0.9, 5.006, 5.371], [4.373, 9.682, 10.153], [0.789, 8.822, 9.813], [7.835, 8.135, 10.158], [0.942, 6.868, 15.027], [4.967, 3.49, 5.976], [1.839, 7.519, 5.881], [1.867, 9.644, 10.651], [8.409, 1.913, 5.853], [7.998, 6.759, 7.728], [3.024, 1.074, 8.215], [6.233, 5.104, 22.207], [7.344, 3.354, 21.917], [4.939, 0.01, 19.633], [10.066, 10.351, 21.719], [7.844, 1.385, 15.882], [7.675, 1.605, 23.731], [5.851, 4.998, 16.483], [4.866, 1.601, 23.683], [10.065, 3.347, 21.715], [3.568, 10.351, 23.306], [8.606, 6.812, 16.655], [2.096, 10.35, 21.914], [7.346, 10.356, 21.917], [2.037, 8.71, 18.425], [0.981, 1.601, 22.196], [3.517, 1.565, 19.873], [0.983, 8.601, 22.199], [2.424, 8.602, 23.728], [2.424, 1.604, 23.722], [8.82, 3.351, 23.304], [0.983, 5.1, 22.197], [9.776, 3.418, 19.391], [8.691, 1.685, 19.616], [6.516, 7.171, 18.134], [6.234, 8.605, 22.205], [7.582, 10.07, 12.15], [10.182, 6.766, 19.551], [5.471, 2.655, 17.709], [4.817, 10.354, 21.723], [5.201, 6.946, 19.613], [7.863, 8.685, 17.27], [8.82, 10.353, 23.306], [7.677, 5.102, 23.733], [4.102, 4.097, 16.493], [10.118, 1.602, 23.675], [4.867, 5.103, 23.682], [2.095, 6.851, 21.915], [6.23, 1.604, 22.206], [6.097, 1.64, 20.025], [3.843, 3.315, 14.732], [3.569, 6.85, 23.307], [3.566, 3.351, 23.306], [9.816, 10.421, 19.564], [10.063, 6.85, 21.715], [4.867, 8.601, 23.678], [3.473, 7.484, 19.049], [2.424, 5.101, 23.728], [9.026, 9.297, 15.565], [3.432, 10.171, 18.312], [8.823, 6.852, 23.307], [7.677, 8.608, 23.732], [0.748, 1.544, 20.069], [2.014, 1.698, 18.344], [0.922, 7.034, 17.776], [4.816, 6.852, 21.722], [10.118, 5.099, 23.672], [4.816, 3.351, 21.723], [2.096, 3.353, 21.91], [10.119, 8.596, 23.675], [8.177, 3.51, 17.84], [8.974, 8.437, 19.144], [5.875, 8.737, 20.175], [0.87, 8.578, 20.09], [7.485, 5.45, 17.535], [0.646, 5.022, 20.066], [7.345, 6.855, 21.922], [7.328, 1.663, 17.862], [4.705, 3.155, 19.538], [6.469, 8.738, 15.732], [0.744, 10.337, 18.086], [8.286, 5.464, 14.053], [0.298, 2.705, 17.833], [2.91, 1.404, 14.331], [5.697, 4.994, 19.901], [3.125, 3.512, 18.253], [3.234, 3.792, 11.788], [4.611, 9.583, 16.428], [7.148, 10.325, 14.397], [10.14, 0.744, 16.18], [6.595, 3.288, 14.268], [2.132, 1.234, 16.356], [3.081, 7.882, 13.152], [2.896, 5.663, 16.407], [9.25, 8.156, 12.544], [9.419, 7.274, 14.523], [9.485, 3.27, 13.269], [8.747, 5.429, 19.249], [7.826, 4.5, 11.603], [1.614, 2.713, 12.834], [6.123, 10.291, 17.959]]}, "structure_after_r2SCAN": {"cell_angstrom": [10.5, 10.5, 29.0], "elements": "Si O Si Si Si O O O O Si O O Si O O O O O Si O O Si O O Si Si O Si O Si O O O O Si O O Si O Si O O O Si Si O Si Si Si O Si O O O Si O O O O O O O O Si O O O O O Si O O Hf O Hf O O O O O O Hf O O O Hf Hf O Hf O O Hf Hf Hf O O Hf O Hf O O Hf Hf Hf O Hf O O O Hf O O Hf Hf Hf O O O O O O Hf O O Hf O O O O O O O O O O Hf O O Hf Hf O O O O Dy O O Dy Dy Dy Dy Rb O Rb O O Dy O O O O O", "tags": "000010011100010000011100110110011101101110000110110000111001101111001000221212122212212122222111211121122122221122122121122111222221111112111111111111111111111111", "positions_angstrom": [[8.664, 9.329, 6.261], [10.185, 8.838, 6.2], [7.684, 6.596, 6.114], [7.259, 2.282, 8.54], [1.84, 6.714, 16.103], [2.057, 10.131, 6.182], [5.978, 1.662, 7.746], [2.164, 5.74, 11.911], [4.993, 0.356, 14.698], [1.895, 1.826, 9.038], [9.453, 3.037, 5.267], [3.985, 9.291, 7.657], [4.941, 5.082, 6.287], [9.79, 9.686, 10.219], [10.035, 4.465, 7.516], [1.264, 8.725, 8.246], [8.048, 9.364, 7.781], [1.68, 3.224, 8.313], [7.469, 8.053, 8.58], [8.652, -0.094, 17.67], [3.745, 7.168, 9.426], [3.182, 0.038, 10.912], [6.226, 5.941, 5.771], [8.746, 0.332, 5.65], [6.433, 4.26, 10.786], [4.399, 5.637, 9.358], [8.416, 2.32, 7.424], [9.646, 0.899, 10.035], [3.408, 4.518, 9.866], [5.539, 1.998, 6.2], [4.389, 0.881, 5.93], [10.101, 5.662, 12.25], [0.551, 7.376, 10.438], [8.145, 1.292, 9.594], [3.386, 0.126, 6.971], [2.685, 1.616, 10.488], [0.478, 4.856, 9.965], [2.026, 5.938, 6.134], [2.672, 8.166, 16.196], [8.49, 8.976, 11.363], [6.827, 3.558, 9.358], [6.88, 1.986, 5.277], [7.811, 8.13, 5.512], [4.512, 8.522, 8.958], [0.859, 4.606, 8.43], [10.069, 1.507, 11.437], [0.116, 2.109, 12.848], [1.22, 8.806, 6.624], [0.775, 5.924, 11.166], [5.723, 5.675, 10.357], [9.922, 4.499, 5.887], [8.8, 5.603, 5.492], [1.813, 5.718, 7.735], [5.887, 7.891, 8.44], [8.906, 4.689, 12.74], [0.244, 0.972, 13.979], [5.418, 3.44, 11.707], [4.932, 5.23, 7.89], [3.539, 5.602, 5.669], [0.401, 1.136, 9.024], [3.428, 0.074, 12.462], [0.9, 5.006, 5.371], [4.379, 9.684, 10.135], [0.779, 8.808, 9.798], [7.846, 8.094, 10.144], [0.968, 6.743, 14.787], [4.967, 3.49, 5.976], [1.839, 7.519, 5.881], [1.852, 9.643, 10.614], [8.409, 1.913, 5.853], [7.998, 6.759, 7.728], [3.024, 1.074, 8.215], [6.217, 4.951, 21.96], [7.328, 3.201, 21.67], [4.925, -0.14, 19.402], [10.05, 10.199, 21.472], [7.875, 1.273, 15.712], [7.659, 1.452, 23.484], [5.829, 4.881, 16.26], [4.85, 1.448, 23.436], [10.049, 3.194, 21.468], [3.552, 10.198, 23.059], [8.624, 6.714, 16.492], [2.08, 10.198, 21.667], [7.33, 10.203, 21.67], [2.019, 8.572, 18.178], [0.965, 1.448, 21.949], [3.518, 1.431, 19.649], [0.967, 8.448, 21.952], [2.408, 8.449, 23.482], [2.408, 1.451, 23.475], [8.805, 3.198, 23.057], [0.967, 4.947, 21.95], [9.755, 3.292, 19.146], [8.688, 1.567, 19.413], [6.498, 7.032, 17.91], [6.218, 8.452, 21.958], [7.584, 10.103, 12.024], [10.173, 6.622, 19.301], [5.453, 2.521, 17.462], [4.801, 10.201, 21.476], [5.169, 6.8, 19.376], [7.832, 8.568, 17.087], [8.804, 10.201, 23.059], [7.661, 4.949, 23.486], [4.107, 3.963, 16.264], [10.102, 1.449, 23.428], [4.851, 4.95, 23.434], [2.079, 6.698, 21.668], [6.214, 1.452, 21.959], [6.086, 1.495, 19.766], [3.854, 3.278, 14.446], [3.553, 6.697, 23.06], [3.55, 3.198, 23.059], [9.813, 10.28, 19.343], [10.048, 6.697, 21.468], [4.851, 8.448, 23.432], [3.443, 7.332, 18.82], [2.408, 4.948, 23.48], [9.005, 9.199, 15.416], [3.407, 10.022, 18.115], [8.807, 6.699, 23.06], [7.661, 8.455, 23.485], [0.749, 1.38, 19.835], [2.026, 1.56, 18.144], [0.922, 6.886, 17.521], [4.8, 6.699, 21.475], [10.103, 4.946, 23.425], [4.8, 3.199, 21.476], [2.08, 3.2, 21.663], [10.103, 8.444, 23.428], [8.161, 3.384, 17.623], [8.962, 8.299, 18.938], [5.856, 8.585, 19.927], [0.865, 8.427, 19.843], [7.477, 5.334, 17.304], [0.632, 4.876, 19.811], [7.329, 6.702, 21.675], [7.318, 1.541, 17.691], [4.692, 3.025, 19.3], [6.442, 8.617, 15.518], [0.726, 10.196, 17.844], [8.244, 5.398, 14.001], [0.277, 2.535, 17.597], [2.914, 1.344, 14.18], [5.698, 4.848, 19.65], [3.118, 3.387, 18.03], [3.261, 3.826, 11.851], [4.595, 9.487, 16.206], [7.154, 10.243, 14.252], [10.113, 0.647, 16.023], [6.624, 3.128, 14.119], [2.222, 1.099, 16.188], [3.366, 7.796, 13.046], [2.905, 5.525, 16.169], [9.244, 8.189, 12.487], [9.438, 7.195, 14.393], [9.505, 3.243, 13.212], [8.728, 5.3, 19.02], [7.851, 4.47, 11.537], [1.61, 2.697, 12.743], [6.104, 10.147, 17.731]]}, "notes_on_the_results": {"known_limit": "Where our DFT code holds a lanthanide's 4f shell in the core, it uses pslibrary's PAW files with an added f projector. That projector was set by agreement with VASP, so a repeat in VASP isn't wholly independent. "}, "run_times": ["melt and quench of 2 cells with the learned potential PET-MAD, 64 runs (162 atoms): 2,013 to 7,165 s each on 4 vCPUs (AMD EPYC, Intel Xeon).", "r²SCAN relaxation in our DFT code, 127 runs (162 atoms): 134 to 1,082 s each on 16 vCPUs (AMD EPYC, Intel Xeon).", "HSE06 single point in our DFT code, 4 runs (162 atoms): 441 to 840 s each on 16 vCPUs (AMD EPYC, Intel Xeon)."]}